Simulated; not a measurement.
{"material": "amorphous Y₀.₉Be₀.₁O₁.₄₅ on GaN", "family": "amorphous insulators on GaN and silicon carbide", "design": {"channel": "GaN", "host": "Y", "guest": "Be", "share": 0.1, "nitrogen": 0}, "what": "one cell of amorphous Y₀.₉Be₀.₁O₁.₄₅", "formula": "Be4Y36O58", "method": "Quenched from the melt with the learned potential PET-MAD, which also gave the vibrations, and relaxed with its cell in r²SCAN (our DFT code). The gap with vibrations is from one snapshot, so its difference from the gap at rest is noisy. A gap is at Γ. It passes over one filled level for every 20 anions, and up to as many empty ones that are spread over fewer than ten atoms. The optical permittivity is from r²SCAN in VASP.", "check_against_measurements": {"summary": "Barriers for holes were compared with 18 photoemission values from three groups, mostly of simple oxides on GaN. A change of insulator within one group's values was 0.63 eV off, against 1.03 eV for predicting no change, but among the metal oxides alone it was hardly better than predicting no change. Barriers for electrons failed the same check (1.6 eV off, no better than no change), and oxynitrides, the interface's own dipole and the other properties are unchecked.", "properties": {"barrier for holes": {"bar": "missed, with an error in a change of 0.63 eV, where 0.5 was allowed and predicting no change gives 1.03", "least_change_taken_as_resolved": "0.65 eV"}}, "failed": {"barrier for electrons": "an error in a change of 1.63 eV, against a bar of 0.50 and 1.60 for predicting no change"}}, "known_limit": "Against 12 measured cases on GaN and SiC, ten of this method's conduction edges were within about 0.8 eV, as often high as low. MgO's was about 3 eV too low, and that of an oxide of Al and Ti 1.5 eV too high. So a change in the barrier for electrons between insulators was no better than predicting none.", "caveats": ["By our own rule, a cell is partly crystallised if its cations' strongest Bragg peak is over half a perfect crystal's. Glassy ones have 0.15 to 0.4 of it, and some lie between.", "The hybrid's gaps of these glasses can miss those of real films by about 2 eV either way. Silica's is 9.9 eV against a measured 8.9 (Afanas'ev and Stesmans, 2000), and MgO's barriers on GaN are 2.3 eV for holes and 0.1 for electrons, against a measured 1.2 and 2.8 (Supardan and colleagues, 2019)."], "quench_ps": 14.4, "partly_crystallised": false, "density_g_cm3": 4.766, "optical_permittivity_zz": 3.677, "gap_ev": {"r2scan": 3.999, "hse06": 4.996, "dielectric_dependent_pbe0": 5.926, "dielectric_dependent_pbe0_with_vibrations": 5.705}, "cations": {"Be": {"anions_around": 3.75, "median_bond_angstrom": 1.663}, "Y": {"anions_around": 6.083, "median_bond_angstrom": 2.283}}, "largest_force_left_ev_angstrom": 0.02, "structure_from_learned_potential": {"lattice_angstrom": [[11.393, 0.0, 0.0], [0.0, 11.393, 0.0], [0.0, 0.0, 11.393]], "sites_fractional": [["Be", 0.0294, 0.5173, 0.4813], ["O", 0.6015, 0.3048, 0.625], ["O", 0.6156, 0.3564, 0.4038], ["Y", 0.4241, 0.372, 0.7089], ["Y", 0.2042, 0.1193, 0.6737], ["Y", 0.6604, 0.8414, 0.839], ["Y", 0.0076, 0.2252, 0.3795], ["Y", 0.4061, 0.6704, 0.896], ["O", 0.801, 0.8859, 0.4247], ["O", 0.7952, 0.7211, 0.9283], ["O", 0.8456, 0.2705, 0.6628], ["Y", 0.3832, 0.0994, 0.3899], ["O", 0.5649, 0.9692, 0.7061], ["Y", 0.1496, 0.9127, 0.4314], ["O", 0.1086, 0.2567, 0.0164], ["Y", 0.9305, 0.9034, 0.7194], ["Y", 0.3048, 0.3996, 0.3982], ["O", 0.7922, 0.7564, 0.6785], ["Y", 0.963, 0.3991, 0.0065], ["Y", 0.4972, 0.3589, 0.0433], ["O", 0.3172, 0.5182, 0.8073], ["O", 0.4343, 0.5322, 0.5953], ["Y", 0.7272, 0.1029, 0.988], ["O", 0.1005, 0.9445, 0.025], ["Y", 0.3763, 0.7388, 0.3629], ["Y", 0.257, 0.6119, 0.636], ["O", 0.3439, 0.0795, 0.0589], ["O", 0.608, 0.2127, 0.0894], ["Y", 0.4037, 0.8731, 0.6491], ["Y", 0.6638, 0.1119, 0.6427], ["Be", 0.9165, 0.164, 0.6185], ["O", 0.8312, 0.1892, 0.2966], ["Y", 0.1937, 0.8796, 0.8698], ["O", 0.9887, 0.0254, 0.393], ["Y", 0.8968, 0.6109, 0.7897], ["Y", 0.249, 0.937, 0.1496], ["O", 0.7383, 0.5061, 0.6898], ["Y", 0.6405, 0.1972, 0.2774], ["O", 0.8859, 0.0281, 0.0739], ["O", 0.0451, 0.4454, 0.8366], ["Y", 0.2269, 0.3799, 0.9045], ["O", 0.1997, 0.7936, 0.2793], ["O", 0.321, 0.0064, 0.7835], ["O", 0.5208, 0.7347, 0.757], ["O", 0.2888, 0.7562, 0.7634], ["Y", 0.614, 0.8972, 0.389], ["Y", 0.0479, 0.3757, 0.6546], ["O", 0.2114, 0.0653, 0.2913], ["O", 0.0211, 0.7784, 0.839], ["O", 0.2691, 0.7661, 0.5199], ["O", 0.0738, 0.029, 0.7845], ["O", 0.9265, 0.807, 0.1919], ["Y", 0.527, 0.8691, 0.1202], ["O", 0.4011, 0.2781, 0.5202], ["Y", 0.4518, 0.0903, 0.897], ["Y", 0.9228, 0.8418, 0.0044], ["O", 0.4131, 0.2493, 0.2744], ["O", 0.3316, 0.8151, 0.0139], ["O", 0.9973, 0.8607, 0.5431], ["O", 0.8215, 0.9624, 0.8635], ["O", 0.9527, 0.3918, 0.4704], ["O", 0.7164, 0.5899, 0.4583], ["O", 0.0004, 0.6141, 0.3907], ["O", 0.6643, 0.99, 0.2208], ["O", 0.6226, 0.4733, 0.1485], ["Y", 0.859, 0.9851, 0.2547], ["O", 0.0195, 0.554, 0.0888], ["Y", 0.7261, 0.3486, 0.8115], ["Be", 0.9057, 0.962, 0.4877], ["O", 0.8611, 0.2383, 0.9325], ["Y", 0.8736, 0.7093, 0.4979], ["O", 0.5862, 0.968, 0.9678], ["Y", 0.0078, 0.11, 0.9505], ["O", 0.9792, 0.5701, 0.6152], ["O", 0.8184, 0.4811, 0.9181], ["O", 0.1671, 0.4768, 0.5223], ["Y", 0.7683, 0.4072, 0.5271], ["O", 0.5779, 0.0895, 0.4486], ["O", 0.2232, 0.3024, 0.7177], ["Y", 0.6007, 0.6351, 0.6187], ["O", 0.5666, 0.738, 0.2662], ["O", 0.6342, 0.1755, 0.8277], ["O", 0.397, 0.5517, 0.3333], ["O", 0.2847, 0.0121, 0.5357], ["Y", 0.253, 0.2305, 0.1599], ["O", 0.4006, 0.2756, 0.8784], ["O", 0.4204, 0.9251, 0.2888], ["Be", 0.5363, 0.3033, 0.5035], ["O", 0.044, 0.1883, 0.5766], ["O", 0.8519, 0.0468, 0.5959], ["Y", 0.5868, 0.5464, 0.3139], ["O", 0.1582, 0.3153, 0.3066], ["O", 0.3144, 0.3948, 0.0745], ["Y", 0.6833, 0.5819, 0.0055], ["O", 0.5692, 0.4654, 0.8949], ["O", 0.514, 0.7829, 0.5082], ["Y", 0.0529, 0.6714, 0.225], ["O", 0.5634, 0.728, 0.9941]]}, "structure_after_r2scan": {"lattice_angstrom": [[11.144, 0.231, -0.336], [0.231, 11.263, -0.232], [-0.336, -0.232, 11.58]], "sites_fractional": [["Be", 0.0687, 0.4571, 0.4125], ["O", 0.6139, 0.3026, 0.6207], ["O", 0.5945, 0.3544, 0.4031], ["Y", 0.4203, 0.3696, 0.7091], ["Y", 0.2092, 0.1166, 0.6851], ["Y", 0.6697, 0.8434, 0.8284], ["Y", 0.0139, 0.2071, 0.3714], ["Y", 0.4378, 0.6456, 0.8719], ["O", 0.7994, 0.8673, 0.4214], ["O", 0.8078, 0.7344, 0.926], ["O", 0.86, 0.2664, 0.6575], ["Y", 0.3672, 0.1066, 0.4069], ["O", 0.582, 0.9536, 0.6803], ["Y", 0.1451, 0.9075, 0.4421], ["O", 0.1079, 0.2705, 0.0173], ["Y", 0.9417, 0.8989, 0.7202], ["Y", 0.3344, 0.4127, 0.4213], ["O", 0.8054, 0.7568, 0.6812], ["Y", 0.9507, 0.4009, 0.0013], ["Y", 0.5112, 0.3805, 0.0161], ["O", 0.3001, 0.5187, 0.7977], ["O", 0.4226, 0.522, 0.5858], ["Y", 0.7251, 0.1131, 0.9807], ["O", 0.1039, 0.9539, 0.0285], ["Y", 0.3696, 0.7392, 0.3593], ["Y", 0.2199, 0.6198, 0.6365], ["O", 0.3239, 0.1013, 0.0756], ["O", 0.5832, 0.2118, 0.0793], ["Y", 0.4065, 0.864, 0.6493], ["Y", 0.6726, 0.1073, 0.6507], ["Be", 0.9271, 0.1552, 0.609], ["O", 0.8147, 0.1882, 0.3133], ["Y", 0.2125, 0.8804, 0.8826], ["O", 0.9778, 0.0081, 0.3915], ["Y", 0.9002, 0.6132, 0.7963], ["Y", 0.2448, 0.957, 0.1665], ["O", 0.7657, 0.5023, 0.6711], ["Y", 0.6155, 0.1948, 0.2736], ["O", 0.8849, 0.0416, 0.0853], ["O", 0.0303, 0.4485, 0.8423], ["Y", 0.2216, 0.386, 0.8999], ["O", 0.1823, 0.8031, 0.2768], ["O", 0.3351, 0.0024, 0.7955], ["O", 0.5375, 0.7247, 0.7461], ["O", 0.3008, 0.7561, 0.7646], ["Y", 0.6075, 0.8946, 0.3991], ["Y", 0.0441, 0.3845, 0.6437], ["O", 0.1873, 0.0993, 0.3015], ["O", 0.0356, 0.7821, 0.8506], ["O", 0.2654, 0.7599, 0.5175], ["O", 0.0817, 0.0327, 0.7916], ["O", 0.8929, 0.7968, 0.1747], ["Y", 0.5267, 0.8584, 0.1135], ["O", 0.3992, 0.2639, 0.534], ["Y", 0.441, 0.1003, 0.932], ["Y", 0.932, 0.859, 0.003], ["O", 0.4027, 0.2515, 0.2941], ["O", 0.3428, 0.8361, 0.0332], ["O", 0.0027, 0.8474, 0.5458], ["O", 0.8312, 0.9753, 0.8605], ["O", 0.9562, 0.3825, 0.4596], ["O", 0.7219, 0.574, 0.4511], ["O", 0.0155, 0.5942, 0.3871], ["O", 0.6425, 0.992, 0.2352], ["O", 0.6378, 0.4834, 0.1352], ["Y", 0.8397, 0.9789, 0.2555], ["O", 0.9442, 0.5559, 0.1119], ["Y", 0.7266, 0.3583, 0.7943], ["Be", 0.9021, 0.945, 0.4867], ["O", 0.8551, 0.2458, 0.9332], ["Y", 0.8888, 0.6808, 0.5112], ["O", 0.5919, 0.9655, 0.9674], ["Y", 0.0106, 0.1153, 0.9532], ["O", 0.017, 0.5929, 0.6443], ["O", 0.7974, 0.4949, 0.9181], ["O", 0.1754, 0.4592, 0.5209], ["Y", 0.7669, 0.3827, 0.5094], ["O", 0.5747, 0.1151, 0.4587], ["O", 0.2104, 0.3021, 0.7221], ["Y", 0.5964, 0.6149, 0.6033], ["O", 0.5656, 0.7392, 0.266], ["O", 0.631, 0.1844, 0.8244], ["O", 0.399, 0.5541, 0.3236], ["O", 0.2865, 0.0067, 0.5446], ["Y", 0.2514, 0.2683, 0.169], ["O", 0.393, 0.2761, 0.8771], ["O", 0.4052, 0.9317, 0.3066], ["Be", 0.5418, 0.2657, 0.5031], ["O", 0.0528, 0.1753, 0.564], ["O", 0.8583, 0.0377, 0.5934], ["Y", 0.5898, 0.5441, 0.3024], ["O", 0.1404, 0.3636, 0.3137], ["O", 0.3278, 0.4106, 0.0682], ["Y", 0.7495, 0.6187, 0.0571], ["O", 0.5471, 0.4627, 0.8451], ["O", 0.5134, 0.7697, 0.5022], ["Y", 0.036, 0.6706, 0.2312], ["O", 0.579, 0.7139, 0.997]]}, "run_times": ["r²SCAN and HSE06 on the channel's crystal in our DFT code (4 atoms): 11 s on 16 vCPUs (Intel Xeon).", "melt, quench and vibrations of the glass with PET-MAD, 6 runs (98 atoms): 965 to 1,027 s each on 4 vCPUs (Intel Xeon).", "r²SCAN relaxation of the glass in our DFT code, 6 runs (98 atoms): 163 to 1,321 s each on 16 vCPUs (AMD EPYC, Intel Xeon).", "levels of the glass in our DFT code, once with HSE06 and twice with dielectric-dependent PBE0, 6 runs (98 atoms): 182 to 1,162 s each on 16 vCPUs (AMD EPYC, Intel Xeon).", "melt and quench of the insulator on the channel with PET-MAD, 10 runs (280 atoms): 864 to 1,283 s each on 16 vCPUs (AMD EPYC, Intel Xeon).", "r²SCAN relaxation of the stack in our DFT code, 10 runs (370 atoms): 314 to 1,028 s each on 16 vCPUs (AMD EPYC, Intel Xeon)."]}